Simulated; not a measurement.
{"formula": "CaO", "space_group": "Fm-3m", "property": "an insulator's quasiparticle gap, with spin–orbit coupling", "method": {"name": "G₀W₀ with spin–orbit coupling, starting from the crystal as relaxed in r²SCAN", "program": "dft", "run_in": "G₀W₀ from r²SCAN", "as_run": ["G₀W₀ from r²SCAN, by the DFT code, on the structure that r²SCAN relaxed in the DFT code, with the screening's full dependence on frequency and without phonons."], "in_general": "One step of many-body perturbation theory corrects the band edges, usually r²SCAN's. With elements beyond Ni, each then moves as spin–orbit coupling moves it in r²SCAN. Excitons and phonons are left out. On 23 heavy-atom crystals it missed measured gaps by 0.2 eV on average and 0.9 at worst, mostly too wide. Beyond those, CsF's was 0.8 too narrow. Copper's filled d levels make gaps about 1 eV too narrow, probably partly because our basis is incomplete. The DFT code calculates the quasiparticle levels, and r²SCAN's with and without the coupling. Our own scripts extrapolate the first in plane waves and k-points, interpolate them onto the crystal's denser bands, and add the coupling's effect.", "caveats": ["No parameter was fitted to measurement, but r²SCAN is G₀W₀'s usual start here because it came nearest to measured gaps in tests, which may have included this crystal."]}, "notes": ["G₀W₀ from r²SCAN, by the DFT code, on the structure that r²SCAN relaxed in the DFT code, with the screening's full dependence on frequency and without phonons."], "values": {"band_gap_by_G₀W₀_in_eV": 6.45, "least_direct_gap_by_G₀W₀_in_eV": 6.9, "excess_of_the_least_direct_gap_over_the_band_gap_by_G₀W₀_in_eV": 0.45}, "structure": {"cell": {"a": 4.795}, "sites": [["Ca", "4a", 0, 0, 0], ["O", "4b", 0.5, 0.5, 0.5]], "relaxed_in": "r²SCAN", "starting_structure": "a measured one from the Crystallography Open Database"}, "notes_on_the_results": {"notes": ["Band gap by G₀W₀: 6.45 eV, indirect, from Γ to X. The least direct gap is 6.90 eV, at X. No atom is heavy enough for spin–orbit coupling to matter, so it wasn't calculated.", "In r²SCAN, G₀W₀'s two edge states lie 4.20 eV apart. With bare exact exchange in place of r²SCAN's exchange and correlation they would lie 14.5 eV apart, so screening takes back 8.0 eV. The quasiparticles' weights Z are 0.77 at the top and 0.84 at the bottom.", "Convergence: 216 k-points, with the screening and the empty bands cut off at 100 eV, give an unconverged 6.01 eV. Extrapolating the mesh, from 64 and 216 points, changes that by +0.01 eV. Extrapolating the basis, by runs with harder PAW files and cutoffs of up to 600 eV on a coarser mesh, changes it by +0.43 eV. The numerical error is about ±0.06 eV, mostly from the basis."], "on_the_method": {"caveats": ["The numerical error is about ±0.06 eV, mostly from the basis."], "uncertainty_of_the_calculation": {"band gap": "0.06 eV"}}}, "run_times": {"this_calculation": ["G₀W₀@r²SCAN quasiparticle energies with their ground state, 6 runs (2 atoms): from 1 s (16 k-points, 71 bands, 100 eV screening cutoff) to 34 s (16 k-points, 928 bands, 600 eV screening cutoff) on 4 vCPUs (Intel Xeon), summing to 81 s.", "r²SCAN single point with band energies (2 atoms, 7×7×7 k-mesh, bands at 13 k-points): 2 s on 4 vCPUs (Intel Xeon).", "Together these used 5.5 vCPU-minutes."]}}